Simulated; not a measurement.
{"formula": "EuGd2O4", "space_group": "Fd-3m", "property": "Mössbauer parameters", "of": {"nucleus": "151Eu"}, "method": {"name": "r²SCAN", "program": "dft", "known_error": "In our tests its isomer shifts missed 26 measured ones by 1.3 mm/s on average, of a range of 14."}, "notes": ["The parameters are for atoms at rest. Velocities are for the γ ray of 21.54 keV. The coupling is eQVzz, for the ground level's tabulated quadrupole moment Q of +903 mb (Stone, IAEA, INDC(NDS)-0833, 2021).", "The isomer shift is against EuF₃, from the density at the nucleus by a straight line that is fitted to the measured shifts of 26 sites. It spreads the shifts of Eu(II) about half as widely again as they are measured. For Eu(III) it has held only in oxides and a fluoride. Beside Cl and Br, r²SCAN left that ion partly divalent, and its shift 4 mm/s too low. We haven't compared this nucleus's calculated couplings with measured ones.", "Spin–orbit coupling is left out, which can move the gradients at and beside Eu and Gd. In our tests it moved some heavy elements' by next to nothing, and Bi's in Bi₂Se₃ by over half.", "The gradients are those of the magnetic state, whose order, uneven filling of the orbitals or slight distortion can give a site a gradient or an asymmetry that the structure's symmetry forbids.", "The remaining notes are on the crystal's structure and ground state.", "r²SCAN can make the volume of a compound of divalent Eu 5% too small.", "r²SCAN puts europium's filled 4f states too high, so the real gap may be much wider than r²SCAN's.", "r²SCAN can choose the wrong magnetic order, or give one to a crystal that really has none."], "caution": "The crystal's structure or ground state is in some doubt; see the notes after the results.", "structure": {"origin_choice": 2, "cell": {"a": 9.862}, "sites": [["Eu", "8a", 0.125, 0.125, 0.125], ["Gd", "16d", 0.5, 0.5, 0.5], ["O", "32e", 0.2647, 0.2647, 0.2647]], "relaxed_in": "r²SCAN", "starting_structure": "a calculated one from the Open Quantum Materials Database"}, "values": {"sites": {"Eu": {"isomer_shift_mm_per_s": -9.8, "quadrupole_coupling_mm_per_s": 0.04, "Vzz_1e21_V_per_m2": 0.036, "asymmetry": 0.61, "Vzz_axis": "along ⟨110⟩"}}}, "ground_state": {"method": "r²SCAN", "program": "dft", "energy_above_hull_meV_per_atom": 36, "magnetic_order": "antiferromagnetic", "kind_of_order_is_decided_in_this_method": false}, "notes_on_the_results": {"notes": ["No hyperfine field is given, since in our tests at Eu and Gd its contact part was 3 to 8 times the whole measured field.", "The structure's symmetry would allow no gradient at Eu, but the magnetic order, or a distortion too slight to be shown, breaks that symmetry.", "The remaining notes are on the crystal's structure and ground state.", "Another structure of this formula, one built by analogy with a form of EuY₂O₄, in space group Pnma, lies 12 meV per atom below the crystal.", "The magnetic order is undecided, since the lowest states are too close to rank with confidence.", "The gap depends on the order: in r²SCAN and on the same k-points, another state, with a net moment of 7.0 μB per formula unit, has a gap that is 0.15 eV narrower."]}, "run_times": {"this_property": ["r²SCAN single point with electric field gradients (14 atoms, 6×6×6 k-mesh, spin-polarised): 3.8 min on 16 vCPUs (Intel Xeon)."]}}